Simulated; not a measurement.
{"formula": "Cu2MgSiTeSe3", "space_group": "Cm", "property": "point defect", "of": {"defect": "Zn on Cu's site"}, "method": {"name": "HSE06 supercell at one k-point, with the atoms held where r²SCAN left them after a search in PBEsol, and corrected for its size", "program": "VASP 6.6.1, with our DFT code for the band gap and the permittivities, and pydefect 0.10.1 for the correction"}, "notes": ["Charges from +1 to −1 were calculated, in a supercell of 48 atoms whose images lie 10.7 Å apart. There, at one mean-value k-point, away from Γ, VASP relaxed twelve defect structures with PBEsol, and then, with r²SCAN, the best at each charge that the defect held. A relaxation stops, often at its first step in the second functional, once it is predicted to gain under 4 meV more in the first or 8 meV in the second, and that gain is counted. One that runs out of steps may have up to 50 meV left. The size correction (after Kumagai and Oba) uses a static permittivity of 9.5 to 10.0 by axis.", "Only the nearest neighbours are listed, so longer bonds may be left out.", "The remaining notes are on the crystal's structure and ground state.", "r²SCAN puts Cu's and Ag's filled d levels too high, so such a compound's gap is typically 0.6 to 1.1 eV too narrow, and can close."], "caution": "Some of these results are doubtful; see the notes after them.", "structure": {"cell": {"a": 8.221, "b": 8.182, "c": 6.846, "beta": 125.95}, "sites": [["Cu", "4b", 0, 0.2374, 0], ["Mg", "2a", 0.4959, 0, 0.4671], ["Si", "2a", 0.9797, 0, 0.4823], ["Te", "2a", 0.3571, 0, 0.7535], ["Se", "2a", 0.885, 0, 0.7397], ["Se", "4b", 0.3611, 0.2746, 0.2292]], "relaxed_in": "r²SCAN", "starting_structure": "a calculated one from the Open Quantum Materials Database"}, "values": {"host_band_gap_eV": 1.78, "stable_charges": [1, 0], "further_charges_may_be_stable": true, "transition_levels": [{"charges": "+1/0", "above_valence_band_eV": null, "below_conduction_band_eV": null}]}, "ground_state": {"method": "r²SCAN", "program": "our DFT code", "energy_above_hull_meV_per_atom": 49, "magnetic_order": "none"}, "notes_on_the_results": {"notes": ["VASP then ran HSE06 on four of the defect's structures and on the perfect cell, with the atoms held. Those are the states that were stable in r²SCAN or might become so, and the hybrid hasn't tested any other charge. The valence-band top is the perfect cell's highest level, moved by r²SCAN's step from its k-point to the true top, and the gap of 1.8 eV is HSE06's by our DFT code. These values leave out spin–orbit coupling, which narrows the ground state's gap by 0.04 eV.", "As the Fermi level rises through the gap, the defect's charge goes from +1 to 0. (+1/0) isn't settled: at a charge of 0, the search for a trapped electron found only one that has at most a quarter of its orbital on any one atom, and whose depth this method can't give. It isn't known whether the defect can turn negative.", "Counting from the valence-band top, the study from r²SCAN's energies, in the same gap, has (+1/0) not settled.", "At a charge of +1, it has 3 Se at 2.46 to 2.49 Å and 1 Te at 2.60 Å, where Cu had 3 Se at 2.42 Å and 1 Te at 2.55 Å.", "These further numbers aren't settled. Another state at a charge of 0 isn't counted, since a carrier has a wide orbital, which in so small a cell gains too much by exchange with itself. If it is counted, then by HSE06's own states, at +1, 0 and −1, (+1/0) lies 0.26 eV inside the conduction band. The energy of an electron in a wide orbital depends on the cell. At its one k-point, the perfect crystal's lowest empty level lies 0.60 eV above the conduction-band bottom, and the electron gains up to 0.12 eV by exchange with itself."], "on_the_method": {"known_error": "Twenty donors' levels were 0.13 eV from measured ones on average, but the eight deeper than 0.1 eV were 0.3 off and the worst 1.2."}}, "run_times": {"this_property": ["Our DFT code, r²SCAN single point (8 atoms, 60 k-points): 10 s on 4 vCPUs (AMD EPYC).", "Our DFT code, HSE06 single point with band energies (8 atoms, 75 k-points, bands at 4 k-points): 1.7 min on 16 vCPUs (AMD EPYC).", "Our DFT code, r²SCAN single point with band energies (8 atoms, 5×5×5 k-mesh, bands at 4 k-points): 16 s on 4 vCPUs (AMD EPYC).", "Our DFT code, r²SCAN DFPT Γ-point phonons, permittivity and Born charges with their ground state (8 atoms, 128 k-points, 432-point k-mesh for the density and further k-points of its own for the field's response): 2.3 min on 16 vCPUs (AMD EPYC).", "pydefect, finite-size charge corrections, 17 runs: 2 to 4 s each on 4 vCPUs, summing to 48 s.", "Its runs, timed or not, include those on the perfect crystal, and the semilocal search for the defect's structures."]}}